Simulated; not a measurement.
{"formula": "CsMnRu2O8", "space_group": "P-1", "property": "effective masses", "method": {"name": "r²SCAN without spin–orbit coupling or phonons, as the bare bands' conductivity masses, averaged over each edge's carriers at 300 K", "program": "The DFT code and BoltzTraP2 26.3.1"}, "notes": ["A carrier's mass is the harmonic mean over directions.", "The distance to the next band is the least at one k-point, among the states within 0.1 eV of the edge.", "The moments are held in their order, which a real crystal may have lost at 300 K. Another order, even of nearly the same energy, can halve or double a heavy mass.", "The remaining notes are on the crystal's structure and ground state.", "r²SCAN can choose the wrong magnetic order, or give one to a crystal that really has none."], "caution": "Some of these results are doubtful; see the notes after them.", "values": {"electron_mass_mₑ": 5.0, "electron_masses_by_direction_mₑ": {"at 14° from [1−10]": 2.6, "at 12° from [110]": 5.4, "normal to the ab plane": 46}, "electron_density_of_states_mass_mₑ": 5.4, "effective_density_of_conduction_states_at_300_K_per_cm3": 3.2e+20, "distance_to_the_next_conduction_band_of_its_spin_eV": 0.09, "hole_mass_mₑ": 2.3, "hole_masses_by_direction_mₑ": {"at 2° from b": 1.1, "at 6° from the normal to the bc plane": 3.6, "normal to the ab plane": 16}, "hole_density_of_states_mass_mₑ": 3.8, "effective_density_of_valence_states_at_300_K_per_cm3": 1.8e+20, "distance_to_the_next_valence_band_of_its_spin_eV": 0.1}, "structure": {"cell": {"a": 4.965, "b": 5.092, "c": 8.654, "alpha": 81.93, "beta": 82.79, "gamma": 69.71}, "sites": [["Cs", "1a", 0, 0, 0], ["Mn", "1b", 0, 0, 0.5], ["Ru", "2i", 0.3972, 0.3916, 0.3098], ["O", "2i", 0.2236, 0.7723, 0.6708], ["O", "2i", 0.2291, 0.2334, 0.4745], ["O", "2i", 0.2761, 0.7542, 0.3338], ["O", "2i", 0.3149, 0.3411, 0.1308]], "relaxed_in": "r²SCAN", "starting_structure": "a calculated one from the Alexandria database"}, "ground_state": {"method": "r²SCAN", "program": "dft", "energy_above_hull_meV_per_atom": 140, "magnetic_order": "antiferromagnetic"}, "notes_on_the_results": {"notes": ["The gap of these bands, 0.49 eV, is well under HSE06's, 1.80, but HSE06 can overstate the gaps of such compounds, so either may be the nearer.", "The real crystal may be a metal, without these band edges.", "The magnetic cell is twice as large as the crystal's primitive cell. That folds the bands, so the next band can be the same one, brought from another wavevector.", "The remaining notes are on the crystal's structure and ground state.", "The crystal's relaxation began in space group C2/m with 12 atoms in the primitive cell, and didn't keep that symmetry.", "Without a U, the gap in r²SCAN of a compound with moments on an open d shell can be several times too narrow.", "The ground state leaves out spin–orbit coupling, which is strong on Ru, and can change or remove the moments, and with them the order and any gap."], "on_the_method": {"known_error": "We have no test on magnets or on bands as narrow as its electrons', whose masses depend strongly on the functional, and whose real carriers often hop as small polarons."}}, "run_times": {"this_property": ["r²SCAN single point with band energies, 5 runs (24 atoms, 108 k-points, spin-polarised): from 86 s (bands at 74 k-points) to 3.0 min (bands at 320 k-points) on 16 vCPUs (Intel Xeon), summing to 11 min.", "BoltzTraP2, band interpolation and Boltzmann transport (24 atoms, 14 bands, 610 irreducible k-points): 9 s on 4 vCPUs (AMD EPYC).", "Together these used 3.0 vCPU-hours."]}}